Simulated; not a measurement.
{"formula": "NH4LiBeF4", "space_group": "Pna2_1", "property": "Raman spectrum", "method": {"name": "harmonic modes at Γ, from force constants, Born charges and Raman tensors by perturbation theory in r²SCAN, with Placzek's formula for a powder's areas at 532 nm and 300 K, off resonance", "program": "The DFT code, with our own scripts for the modes, their symmetries and their areas", "known_error": "In our tests on 40 insulators, half of 110 measured Raman lines were met within 1.4%, and nine in ten within 7%; the line of largest area was the one that is measured strongest in 8 of 10 crystals (whose spectra we took from memory), and no efficiency was set against a measured one."}, "notes": ["Strongest means of largest area. Widths aren't calculated, and a narrow line may stand taller.", "Only a few kinds of bond are examined in naming a mode's motion, so it may also stretch others.", "Stability away from Γ wasn't calculated.", "The remaining notes are on the crystal's structure and ground state.", "The gap in r²SCAN is typically 20 to 30% too narrow, by our tests."], "values": {"lines_allowed_by_symmetry": 129, "strongest_line_cm-1": 3227, "strongest_line_percent_of_area": 22, "strongest_line_efficiency_1e-9_per_cm_per_sr": 22, "total_efficiency_1e-9_per_cm_per_sr": 100, "lines": [{"frequency_cm-1": 45, "symmetry": "A2", "area_percent_of_strongest": null, "kinetic_energy_and_motion": "F 92%"}, {"frequency_cm-1": 59, "symmetry": "A1", "area_percent_of_strongest": "<1", "kinetic_energy_and_motion": "F 89%"}, {"frequency_cm-1": 60, "symmetry": "B2", "area_percent_of_strongest": 8, "kinetic_energy_and_motion": "F 90%"}, {"frequency_cm-1": 67, "symmetry": "A2", "area_percent_of_strongest": "<1", "kinetic_energy_and_motion": "F 82%"}, {"frequency_cm-1": 80, "symmetry": "B1", "area_percent_of_strongest": "<1", "kinetic_energy_and_motion": "F 89%"}, {"frequency_cm-1": 86, "symmetry": "B2", "area_percent_of_strongest": 2, "kinetic_energy_and_motion": "F 86%"}, {"frequency_cm-1": 99, "symmetry": "B1", "area_percent_of_strongest": "<1", "kinetic_energy_and_motion": "F 71%, N 20%"}, {"frequency_cm-1": 103, "symmetry": "B2", "area_percent_of_strongest": 10, "kinetic_energy_and_motion": "F 82%"}, {"frequency_cm-1": 109, "symmetry": "A1", "area_percent_of_strongest": 3, "kinetic_energy_and_motion": "F 91%"}, {"frequency_cm-1": 110, "symmetry": "A2", "area_percent_of_strongest": 2, "kinetic_energy_and_motion": "F 78%"}, {"frequency_cm-1": 111, "symmetry": "A1", "area_percent_of_strongest": 8, "kinetic_energy_and_motion": "F 77%"}, {"frequency_cm-1": 118, "symmetry": "A1", "area_percent_of_strongest": "<1", "kinetic_energy_and_motion": "F 82%"}, {"frequency_cm-1": 122, "symmetry": "B1", "area_percent_of_strongest": "<1", "kinetic_energy_and_motion": "F 83%"}, {"frequency_cm-1": 122, "symmetry": "A2", "area_percent_of_strongest": "<1", "kinetic_energy_and_motion": "F 83%"}, {"frequency_cm-1": 123, "symmetry": "B2", "area_percent_of_strongest": 3, "kinetic_energy_and_motion": "F 82%"}, {"frequency_cm-1": 139, "symmetry": "A2", "area_percent_of_strongest": "<1", "kinetic_energy_and_motion": "F 54%, N 25%"}, {"frequency_cm-1": 139, "symmetry": "B1", "area_percent_of_strongest": "<1", "kinetic_energy_and_motion": "F 58%, N 29%"}, {"frequency_cm-1": 140, "symmetry": "B1", "area_percent_of_strongest": 2, "kinetic_energy_and_motion": "N 40%, F 40%, H 19%"}, {"frequency_cm-1": 145, "symmetry": "A1", "area_percent_of_strongest": 16, "kinetic_energy_and_motion": "N 51%, F 24%, H 22%; shifts NH₄ groups"}, {"frequency_cm-1": 154, "symmetry": "B2", "area_percent_of_strongest": 7, "kinetic_energy_and_motion": "N 61%, H 21%, F 17%; shifts NH₄ groups"}, {"frequency_cm-1": 156, "symmetry": "A2", "area_percent_of_strongest": "<1", "kinetic_energy_and_motion": "N 43%, F 39%; shifts NH₄ groups"}, {"frequency_cm-1": 157, "symmetry": "B1", "area_percent_of_strongest": "<1", "kinetic_energy_and_motion": "F 45%, N 40%"}, {"frequency_cm-1": 160, "symmetry": "B2", "area_percent_of_strongest": "<1", "kinetic_energy_and_motion": "F 73%, N 16%"}, {"frequency_cm-1": 162, "symmetry": "A1", "area_percent_of_strongest": 3, "kinetic_energy_and_motion": "N 58%, H 23%, F 17%; shifts NH₄ groups"}, {"frequency_cm-1": 179, "symmetry": "A2", "area_percent_of_strongest": "<1", "kinetic_energy_and_motion": "F 48%, N 36%"}, {"frequency_cm-1": 184, "symmetry": "B2", "area_percent_of_strongest": "<1", "kinetic_energy_and_motion": "N 49%, F 34%, H 16%; shifts NH₄ groups"}, {"frequency_cm-1": 188, "symmetry": "B1", "area_percent_of_strongest": "<1", "kinetic_energy_and_motion": "F 58%, N 23%"}, {"frequency_cm-1": 197, "symmetry": "A1", "area_percent_of_strongest": 3, "kinetic_energy_and_motion": "N 36%, F 34%, H 27%"}, {"frequency_cm-1": 210, "symmetry": "B1", "area_percent_of_strongest": 2, "kinetic_energy_and_motion": "F 53%, H 26%, N 20%"}, {"frequency_cm-1": 211, "symmetry": "A2", "area_percent_of_strongest": 2, "kinetic_energy_and_motion": "F 54%, N 25%"}, {"frequency_cm-1": 211, "symmetry": "A1", "area_percent_of_strongest": 11, "kinetic_energy_and_motion": "F 60%, H 20%, N 18%"}, {"frequency_cm-1": 219, "symmetry": "A2", "area_percent_of_strongest": 2, "kinetic_energy_and_motion": "N 40%, F 34%, H 25%"}, {"frequency_cm-1": 226, "symmetry": "A1", "area_percent_of_strongest": 3, "kinetic_energy_and_motion": "F 74%, H 17%"}, {"frequency_cm-1": 246, "symmetry": "B1", "area_percent_of_strongest": "<1", "kinetic_energy_and_motion": "F 62%, N 19%"}, {"frequency_cm-1": 247, "symmetry": "B2", "area_percent_of_strongest": "<1", "kinetic_energy_and_motion": "F 50%, H 43%"}, {"frequency_cm-1": 248, "symmetry": "A2", "area_percent_of_strongest": 2, "kinetic_energy_and_motion": "F 56%, H 34%"}, {"frequency_cm-1": 256, "symmetry": "B1", "area_percent_of_strongest": "<1", "kinetic_energy_and_motion": "H 51%, F 33%"}, {"frequency_cm-1": 257, "symmetry": "B2", "area_percent_of_strongest": "<1", "kinetic_energy_and_motion": "F 59%, N 22%, H 17%"}, {"frequency_cm-1": 263, "symmetry": "A1", "area_percent_of_strongest": 2, "kinetic_energy_and_motion": "F 72%, H 16%"}, {"frequency_cm-1": 264, "symmetry": "A2", "area_percent_of_strongest": "<1", "kinetic_energy_and_motion": "F 78%"}, {"frequency_cm-1": 275, "symmetry": "B2", "area_percent_of_strongest": "<1", "kinetic_energy_and_motion": "N 40%, F 34%, H 21%"}, {"frequency_cm-1": 279, "symmetry": "B1", "area_percent_of_strongest": 1, "kinetic_energy_and_motion": "F 65%, H 19%"}, {"frequency_cm-1": 281, "symmetry": "A1", "area_percent_of_strongest": 4, "kinetic_energy_and_motion": "F 42%, H 34%"}, {"frequency_cm-1": 284, "symmetry": "A2", "area_percent_of_strongest": 3, "kinetic_energy_and_motion": "H 42%, F 39%, N 15%"}, {"frequency_cm-1": 298, "symmetry": "B2", "area_percent_of_strongest": "<1", "kinetic_energy_and_motion": "F 61%, H 28%"}, {"frequency_cm-1": 312, "symmetry": "A1", "area_percent_of_strongest": 3, "kinetic_energy_and_motion": "H 45%, F 35%"}, {"frequency_cm-1": 315, "symmetry": "A2", "area_percent_of_strongest": "<1", "kinetic_energy_and_motion": "F 55%, Li 31%"}, {"frequency_cm-1": 333, "symmetry": "B1", "area_percent_of_strongest": "<1", "kinetic_energy_and_motion": "F 46%, H 36%, Li 15%"}, {"frequency_cm-1": 334, "symmetry": "A1", "area_percent_of_strongest": "<1", "kinetic_energy_and_motion": "F 55%, H 20%, Li 20%"}, {"frequency_cm-1": 336, "symmetry": "B2", "area_percent_of_strongest": "<1", "kinetic_energy_and_motion": "H 81%; turns NH₄ groups"}, {"frequency_cm-1": 340, "symmetry": "B1", "area_percent_of_strongest": "<1", "kinetic_energy_and_motion": "F 53%, H 37%"}, {"frequency_cm-1": 349, "symmetry": "A2", "area_percent_of_strongest": 5, "kinetic_energy_and_motion": "H 78%, F 16%; turns NH₄ groups"}, {"frequency_cm-1": 350, "symmetry": "B1", "area_percent_of_strongest": "<1", "kinetic_energy_and_motion": "F 59%, H 23%"}, {"frequency_cm-1": 367, "symmetry": "A2", "area_percent_of_strongest": "<1", "kinetic_energy_and_motion": "F 75%"}, {"frequency_cm-1": 368, "symmetry": "B2", "area_percent_of_strongest": "<1", "kinetic_energy_and_motion": "F 64%, Li 17%"}, {"frequency_cm-1": 368, "symmetry": "A1", "area_percent_of_strongest": "<1", "kinetic_energy_and_motion": "F 76%"}, {"frequency_cm-1": 371, "symmetry": "A2", "area_percent_of_strongest": "<1", "kinetic_energy_and_motion": "F 74%"}, {"frequency_cm-1": 381, "symmetry": "B2", "area_percent_of_strongest": "<1", "kinetic_energy_and_motion": "F 82%"}, {"frequency_cm-1": 392, "symmetry": "A1", "area_percent_of_strongest": 1, "kinetic_energy_and_motion": "F 55%, H 33%"}, {"frequency_cm-1": 395, "symmetry": "B2", "area_percent_of_strongest": "<1", "kinetic_energy_and_motion": "F 62%, H 22%"}, {"frequency_cm-1": 396, "symmetry": "A1", "area_percent_of_strongest": "<1", "kinetic_energy_and_motion": "H 74%, F 19%; turns NH₄ groups"}, {"frequency_cm-1": 401, "symmetry": "B1", "area_percent_of_strongest": "<1", "kinetic_energy_and_motion": "H 57%, F 36%; turns NH₄ groups"}, {"frequency_cm-1": 416, "symmetry": "A2", "area_percent_of_strongest": "<1", "kinetic_energy_and_motion": "H 92%; turns NH₄ groups"}, {"frequency_cm-1": 424, "symmetry": "B2", "area_percent_of_strongest": "<1", "kinetic_energy_and_motion": "H 73%, F 16%; turns NH₄ groups"}, {"frequency_cm-1": 429, "symmetry": "B1", "area_percent_of_strongest": "<1", "kinetic_energy_and_motion": "F 71%, H 23%"}, {"frequency_cm-1": 449, "symmetry": "B2", "area_percent_of_strongest": "<1", "kinetic_energy_and_motion": "Li 47%, F 46%"}, {"frequency_cm-1": 459, "symmetry": "B1", "area_percent_of_strongest": "<1", "kinetic_energy_and_motion": "Li 64%, F 20%"}, {"frequency_cm-1": 473, "symmetry": "A2", "area_percent_of_strongest": "<1", "kinetic_energy_and_motion": "F 58%, Li 40%"}, {"frequency_cm-1": 501, "symmetry": "A1", "area_percent_of_strongest": 1, "kinetic_energy_and_motion": "Li 57%, F 40%"}, {"frequency_cm-1": 506, "symmetry": "B2", "area_percent_of_strongest": "<1", "kinetic_energy_and_motion": "Li 76%, F 22%"}, {"frequency_cm-1": 509, "symmetry": "A1", "area_percent_of_strongest": "<1", "kinetic_energy_and_motion": "Li 75%, F 21%"}, {"frequency_cm-1": 512, "symmetry": "A2", "area_percent_of_strongest": "<1", "kinetic_energy_and_motion": "Li 74%, F 25%"}, {"frequency_cm-1": 517, "symmetry": "B1", "area_percent_of_strongest": "<1", "kinetic_energy_and_motion": "Li 72%, F 27%"}, {"frequency_cm-1": 519, "symmetry": "B1", "area_percent_of_strongest": "<1", "kinetic_energy_and_motion": "Li 49%, F 48%"}, {"frequency_cm-1": 532, "symmetry": "A1", "area_percent_of_strongest": "<1", "kinetic_energy_and_motion": "Li 72%, F 27%"}, {"frequency_cm-1": 536, "symmetry": "A2", "area_percent_of_strongest": "<1", "kinetic_energy_and_motion": "Li 60%, F 40%"}, {"frequency_cm-1": 537, "symmetry": "B2", "area_percent_of_strongest": "<1", "kinetic_energy_and_motion": "Li 76%, F 20%"}, {"frequency_cm-1": 579, "symmetry": "A1", "area_percent_of_strongest": 10, "kinetic_energy_and_motion": "F 91%"}, {"frequency_cm-1": 597, "symmetry": "B2", "area_percent_of_strongest": "<1", "kinetic_energy_and_motion": "F 81%, Li 16%"}, {"frequency_cm-1": 623, "symmetry": "A2", "area_percent_of_strongest": "<1", "kinetic_energy_and_motion": "F 64%, Li 34%"}, {"frequency_cm-1": 627, "symmetry": "B1", "area_percent_of_strongest": "<1", "kinetic_energy_and_motion": "F 62%, Li 37%"}, {"frequency_cm-1": 786, "symmetry": "B1", "area_percent_of_strongest": "<1", "kinetic_energy_and_motion": "Be 80%, F 18%; stretches Be–F"}, {"frequency_cm-1": 786, "symmetry": "B2", "area_percent_of_strongest": "<1", "kinetic_energy_and_motion": "Be 83%, F 16%; stretches Be–F"}, {"frequency_cm-1": 787, "symmetry": "A1", "area_percent_of_strongest": "<1", "kinetic_energy_and_motion": "Be 83%; stretches Be–F"}, {"frequency_cm-1": 795, "symmetry": "A2", "area_percent_of_strongest": "<1", "kinetic_energy_and_motion": "Be 83%, F 15%; stretches Be–F"}, {"frequency_cm-1": 801, "symmetry": "A1", "area_percent_of_strongest": "<1", "kinetic_energy_and_motion": "Be 82%, F 17%; stretches Be–F"}, {"frequency_cm-1": 810, "symmetry": "B2", "area_percent_of_strongest": "<1", "kinetic_energy_and_motion": "Be 80%, F 19%; stretches Be–F"}, {"frequency_cm-1": 811, "symmetry": "B1", "area_percent_of_strongest": "<1", "kinetic_energy_and_motion": "Be 82%, F 16%; stretches Be–F"}, {"frequency_cm-1": 831, "symmetry": "A2", "area_percent_of_strongest": "<1", "kinetic_energy_and_motion": "Be 81%, F 16%; stretches Be–F"}, {"frequency_cm-1": 842, "symmetry": "A1", "area_percent_of_strongest": "<1", "kinetic_energy_and_motion": "Be 82%, F 18%; stretches Be–F"}, {"frequency_cm-1": 843, "symmetry": "B2", "area_percent_of_strongest": "<1", "kinetic_energy_and_motion": "Be 80%, F 19%; stretches Be–F"}, {"frequency_cm-1": 889, "symmetry": "A2", "area_percent_of_strongest": "<1", "kinetic_energy_and_motion": "Be 78%, F 20%; stretches Be–F"}, {"frequency_cm-1": 898, "symmetry": "B1", "area_percent_of_strongest": "<1", "kinetic_energy_and_motion": "Be 80%, F 19%; stretches Be–F"}, {"frequency_cm-1": 1445, "symmetry": "A1", "area_percent_of_strongest": "<1", "kinetic_energy_and_motion": "H 87%; bends NH₄ groups"}, {"frequency_cm-1": 1451, "symmetry": "B1", "area_percent_of_strongest": 3, "kinetic_energy_and_motion": "H 87%; bends NH₄ groups"}, {"frequency_cm-1": 1460, "symmetry": "A2", "area_percent_of_strongest": 2, "kinetic_energy_and_motion": "H 88%; bends NH₄ groups"}, {"frequency_cm-1": 1462, "symmetry": "B2", "area_percent_of_strongest": 1, "kinetic_energy_and_motion": "H 88%; bends NH₄ groups"}, {"frequency_cm-1": 1476, "symmetry": "B2", "area_percent_of_strongest": 1, "kinetic_energy_and_motion": "H 87%; bends NH₄ groups"}, {"frequency_cm-1": 1486, "symmetry": "B1", "area_percent_of_strongest": "<1", "kinetic_energy_and_motion": "H 87%; bends NH₄ groups"}, {"frequency_cm-1": 1486, "symmetry": "A2", "area_percent_of_strongest": "<1", "kinetic_energy_and_motion": "H 87%; bends NH₄ groups"}, {"frequency_cm-1": 1489, "symmetry": "A1", "area_percent_of_strongest": 1, "kinetic_energy_and_motion": "H 87%; bends NH₄ groups"}, {"frequency_cm-1": 1495, "symmetry": "A2", "area_percent_of_strongest": "<1", "kinetic_energy_and_motion": "H 87%; bends NH₄ groups"}, {"frequency_cm-1": 1497, "symmetry": "A1", "area_percent_of_strongest": "<1", "kinetic_energy_and_motion": "H 87%; bends NH₄ groups"}, {"frequency_cm-1": 1505, "symmetry": "B2", "area_percent_of_strongest": "<1", "kinetic_energy_and_motion": "H 87%; bends NH₄ groups"}, {"frequency_cm-1": 1506, "symmetry": "B1", "area_percent_of_strongest": "<1", "kinetic_energy_and_motion": "H 87%; bends NH₄ groups"}, {"frequency_cm-1": 1724, "symmetry": "B2", "area_percent_of_strongest": 4, "kinetic_energy_and_motion": "H 100%; bends NH₄ groups"}, {"frequency_cm-1": 1724, "symmetry": "A1", "area_percent_of_strongest": "<1", "kinetic_energy_and_motion": "H 100%; bends NH₄ groups"}, {"frequency_cm-1": 1725, "symmetry": "B1", "area_percent_of_strongest": 11, "kinetic_energy_and_motion": "H 100%; bends NH₄ groups"}, {"frequency_cm-1": 1726, "symmetry": "A2", "area_percent_of_strongest": "<1", "kinetic_energy_and_motion": "H 100%; bends NH₄ groups"}, {"frequency_cm-1": 1741, "symmetry": "B2", "area_percent_of_strongest": "<1", "kinetic_energy_and_motion": "H 100%; bends NH₄ groups"}, {"frequency_cm-1": 1742, "symmetry": "A1", "area_percent_of_strongest": 3, "kinetic_energy_and_motion": "H 100%; bends NH₄ groups"}, {"frequency_cm-1": 1745, "symmetry": "A2", "area_percent_of_strongest": "<1", "kinetic_energy_and_motion": "H 100%; bends NH₄ groups"}, {"frequency_cm-1": 1748, "symmetry": "B1", "area_percent_of_strongest": "<1", "kinetic_energy_and_motion": "H 100%; bends NH₄ groups"}, {"frequency_cm-1": 3227, "symmetry": "A1", "area_percent_of_strongest": 100, "kinetic_energy_and_motion": "H 96%; stretches N–H"}, {"frequency_cm-1": 3230, "symmetry": "B1", "area_percent_of_strongest": 4, "kinetic_energy_and_motion": "H 97%; stretches N–H"}, {"frequency_cm-1": 3238, "symmetry": "B2", "area_percent_of_strongest": 4, "kinetic_energy_and_motion": "H 97%; stretches N–H"}, {"frequency_cm-1": 3246, "symmetry": "A2", "area_percent_of_strongest": 25, "kinetic_energy_and_motion": "H 95%; stretches N–H"}, {"frequency_cm-1": 3270, "symmetry": "A1", "area_percent_of_strongest": 28, "kinetic_energy_and_motion": "H 92%; stretches N–H antisymmetrically"}, {"frequency_cm-1": 3277, "symmetry": "A2", "area_percent_of_strongest": 30, "kinetic_energy_and_motion": "H 94%; stretches N–H"}, {"frequency_cm-1": 3282, "symmetry": "B1", "area_percent_of_strongest": 6, "kinetic_energy_and_motion": "H 92%; stretches N–H antisymmetrically"}, {"frequency_cm-1": 3294, "symmetry": "B2", "area_percent_of_strongest": 2, "kinetic_energy_and_motion": "H 92%; stretches N–H antisymmetrically"}, {"frequency_cm-1": 3406, "symmetry": "B1", "area_percent_of_strongest": 1, "kinetic_energy_and_motion": "H 94%; stretches N–H"}, {"frequency_cm-1": 3406, "symmetry": "B2", "area_percent_of_strongest": 8, "kinetic_energy_and_motion": "H 94%; stretches N–H"}, {"frequency_cm-1": 3413, "symmetry": "A1", "area_percent_of_strongest": 53, "kinetic_energy_and_motion": "H 94%; stretches N–H"}, {"frequency_cm-1": 3424, "symmetry": "A2", "area_percent_of_strongest": "<1", "kinetic_energy_and_motion": "H 93%; stretches N–H antisymmetrically"}, {"frequency_cm-1": 3441, "symmetry": "A2", "area_percent_of_strongest": "<1", "kinetic_energy_and_motion": "H 92%; stretches N–H antisymmetrically"}, {"frequency_cm-1": 3441, "symmetry": "A1", "area_percent_of_strongest": 12, "kinetic_energy_and_motion": "H 92%; stretches N–H antisymmetrically"}, {"frequency_cm-1": 3442, "symmetry": "B2", "area_percent_of_strongest": 20, "kinetic_energy_and_motion": "H 92%; stretches N–H antisymmetrically"}, {"frequency_cm-1": 3443, "symmetry": "B1", "area_percent_of_strongest": "<1", "kinetic_energy_and_motion": "H 92%; stretches N–H antisymmetrically"}], "optical_modes_by_where_symmetry_allows_them": {"Raman": "33A2", "Raman and infrared": "32A1 + 32B1 + 32B2"}, "mean_electronic_permittivity": 1.86}, "structure": {"cell": {"a": 8.693, "b": 8.954, "c": 5.108}, "sites": [["Li", "4a", 0.1906, 0.0856, 0], ["Be", "4a", 0.201, 0.9148, 0.5002], ["N", "4a", 0.0029, 0.7338, 0.0108], ["H", "4a", 0.002, 0.2321, 0.3202], ["H", "4a", 0.0103, 0.8254, 0.1298], ["H", "4a", 0.0953, 0.3245, 0.559], ["H", "4a", 0.0988, 0.6681, 0.0414], ["F", "4a", 0.0218, 0.909, 0.4978], ["F", "4a", 0.2395, 0.2698, 0.1224], ["F", "4a", 0.2421, 0.4322, 0.7123], ["F", "4a", 0.2454, 0.5529, 0.1609]], "relaxed_in": "r²SCAN", "starting_structure": "a calculated one from the Materials Cloud three-dimensional crystals database, as copied in the data set Massive Atomic Diversity"}, "ground_state": {"method": "r²SCAN", "program": "dft", "energy_above_hull_meV_per_atom": 0, "magnetic_order": "none"}, "notes_on_the_results": {"notes": ["Its lines under 50 cm⁻¹ aren't counted among the strongest, in the shares or in the efficiencies. They lie close to the laser's own line, and their areas go nearly as the inverse square of an unsure frequency. As calculated, and in percent of the strongest line above 50 cm⁻¹, the area is 1 at 45 cm⁻¹.", "In the vibration at 3227 cm⁻¹, with the largest move of an atom taken as 0.1 Å, the first-order changes of length include +0.01 to +0.11 Å for N–H (1.02 to 1.03 Å long).", "For the three strongest lines above 50 cm⁻¹, the sites with at least 15% of the kinetic energy are: H4 (83%) in the A1 line at 3227 cm⁻¹; H2 (75%) and H1 (17%) in the A1 line at 3413 cm⁻¹; H3 (88%) in the A2 line at 3277 cm⁻¹. An element's sites are numbered in the structure's order.", "Polar modes are given at their transverse frequencies, with only the Raman area that is scattered within about 15 cm⁻¹ of those. Their longitudinal and oblique waves scatter at other frequencies, up to 3462 cm⁻¹, and are left out of the lines, the total and the shares."]}, "run_times": {"this_property": ["r²SCAN DFPT Γ-point phonons, permittivity and Born charges with their ground state (44 atoms, 24 k-points, further k-points of its own for the field's response): 96 s on 16 vCPUs (AMD EPYC).", "r²SCAN DFPT Raman tensors and χ⁽²⁾ with their ground state (44 atoms, 12 k-points, 36-point k-mesh for the density and further k-points of its own for the field's response): 51 s on 16 vCPUs (AMD EPYC).", "Together these used 39 vCPU-minutes."]}}